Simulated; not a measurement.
{"subject": "Segregation of Ti in place of Hf, at charge 0, to the (110) twin boundary of HfO2 (monoclinic)", "series": ["Guests in place of Hf at the (110) twin boundary of HfO2 (monoclinic), in which the guest or its charge changes", "Ti in place of Hf, at charge 0, at the grain boundaries of HfO2 (monoclinic), in which the boundary changes"], "method": "Plane-wave PAW r²SCAN, at a cutoff of 540 eV, with no spin–orbit coupling, zero-point energy or entropy. The periodic cell has 324 sites and one guest for every 1.15 nm² of the boundary, 9.5 Å from its images. Its size is fixed, and its second boundary is 16.4 Å away. The learned potential PET-MAD proposed forms at the boundary from 40 starts. r²SCAN relaxed 6 of those forms, mostly the likeliest to be lowest, and then 3 distortions of its lowest. The perfect crystal, in a cell of 240 sites, was searched likewise. Throughout, the perfect crystal included, the guest replaces one Hf atom. It may prefer another sort of site, which isn't compared here. A guest beside a vacancy wasn't tried, and a large one may lie lower there. Relaxations ran to 0.015 eV/Å, looser than the program's default, on 2 k-points with a Gaussian smearing of 0.01 eV. Each energy is a single point, with a search for lower electronic states, extrapolated to no smearing. The other cells' meshes are about as dense. The other methods are such single points on r²SCAN's lowest structures, scaled to their own volume of HfO2: HSE06 (510 eV, lengths × 1), DD-PBE0 (510 eV, lengths × 1.001) and PBEsol (510 eV, lengths × 0.9974). DD-PBE0 is the dielectric-dependent hybrid, with 22.0% of exact exchange, from r²SCAN's ε∞ of the crystal. The hybrids' search is the program's lighter one, without its test of stability. Levels are one-electron energies, averaged over the k-points and counted from the perfect crystal's valence edge in the same method. Up to four near the gap are listed, if they lie in it or have a fifth of their weight near the guest. Neighbours are an element's atoms up to 1.25 times as far as its nearest. A segregation energy is a form's energy less that of the guest's lowest form in the perfect crystal, so a negative one means that the boundary binds it. Whether the guest would dissolve or precipitate isn't tested.", "known_errors": "In our tests on 5 cases in oxides, twice the area moved the lowest segregation energy by 0.07 eV on average (12% of the mean size, and at most 0.29 eV). Harder searches on other potentials found a form over 0.05 eV lower, in the bulk or at the boundary, in none of 12 random cases.", "lab_check": "Our segregation energies in oxides have no lab check, as we found no usable measurement.", "clean_boundary": {"method": "r²SCAN", "crystal": "monoclinic", "disorientation_deg": 91.54, "energy_J_m2": 0.547, "excess_volume_A": 0.09, "roomiest_hole_radius_A": 2.13, "roomiest_hole_radius_in_the_bulk_A": 2.03, "repeat_in_coincidence_cells": 1, "found_by": "A search of 1,166 trials on interatomic potentials, ranked by the learned PET-MAD, varied the grains' slide, the boundary's number of atoms and its repeat, at the crystal's composition. r²SCAN relaxed the lowest candidates, and this is the lowest of those that ended soundly, or the simplest that ties with it. A candidate whose thin grains transformed to their middles fell lower, so this form is metastable in this cell."}, "gap_of_the_perfect_crystal_eV": {"r²SCAN": 4.59, "HSE06": 5.68, "DD-PBE0": 6.15, "PBEsol": 4.0}, "in_the_perfect_crystal": [{"form": "in place of Hf", "r²SCAN": {"site_without_the_guest": {"neighbours": "7 O at a mean 2.15 Å", "Voronoi_volume_A3": 9.2}, "guest_to_neighbours_A": {"O": [1.88, 1.92, 2.02, 2.1, 2.12, 2.29, 2.31]}, "guest_Voronoi_volume_A3": 8.4, "largest_move_of_the_host_A": 0.1, "guest_Bader_charge_e": 2.35, "levels": [{"eV": 3.33, "filling": 0.0, "share_on_the_guest": 0.77, "share_within_3.2_A": 0.93}, {"eV": 3.51, "filling": 0.0, "share_on_the_guest": 0.73, "share_within_3.2_A": 0.91}, {"eV": 3.95, "filling": 0.0, "share_on_the_guest": 0.73, "share_within_3.2_A": 0.91}]}, "HSE06": {"levels": [{"eV": 4.61, "filling": 0.0, "share_on_the_guest": 0.76, "share_within_3.2_A": 0.93}, {"eV": 4.75, "filling": 0.0, "share_on_the_guest": 0.72, "share_within_3.2_A": 0.9}, {"eV": 5.19, "filling": 0.0, "share_on_the_guest": 0.72, "share_within_3.2_A": 0.9}]}}], "at_the_boundary": [{"form": "in place of Hf, on the plane (the roomiest site)", "such_places_per_nm2": 5.22, "r²SCAN": {"site_without_the_guest": {"neighbours": "6 O at a mean 2.10 Å", "Voronoi_volume_A3": 9.6}, "guest_to_neighbours_A": {"O": [1.85, 1.91, 1.96, 2.0, 2.07, 2.31]}, "guest_Voronoi_volume_A3": 8.7, "largest_move_of_the_host_A": 0.17, "guest_Bader_charge_e": 2.34, "levels": [{"eV": 3.69, "filling": 0.0, "share_on_the_guest": 0.76, "share_within_3.2_A": 0.92}, {"eV": 3.93, "filling": 0.0, "share_on_the_guest": 0.71, "share_within_3.2_A": 0.9}, {"eV": 4.28, "filling": 0.0, "share_on_the_guest": 0.66, "share_within_3.2_A": 0.84}, {"eV": 4.86, "filling": 0.0, "share_on_the_guest": 0.23, "share_within_3.2_A": 0.31}], "segregation_energy_eV": -0.36}, "HSE06": {"levels": [{"eV": 4.98, "filling": 0.0, "share_on_the_guest": 0.75, "share_within_3.2_A": 0.92}, {"eV": 5.16, "filling": 0.0, "share_on_the_guest": 0.7, "share_within_3.2_A": 0.88}, {"eV": 5.49, "filling": 0.0, "share_on_the_guest": 0.63, "share_within_3.2_A": 0.81}, {"eV": 6.0, "filling": 0.0, "share_on_the_guest": 0.17, "share_within_3.2_A": 0.23}]}}, {"form": "in place of Hf, 3.5 Å from the plane (the tightest site)", "such_places_per_nm2": 5.22, "r²SCAN": {"site_without_the_guest": {"neighbours": "7 O at a mean 2.15 Å", "Voronoi_volume_A3": 9.2}, "guest_to_neighbours_A": {"O": [1.84, 1.9, 2.02, 2.02, 2.18]}, "guest_Voronoi_volume_A3": 8.5, "largest_move_of_the_host_A": 0.12, "guest_Bader_charge_e": 2.34, "levels": [{"eV": 3.44, "filling": 0.0, "share_on_the_guest": 0.77, "share_within_3.2_A": 0.94}, {"eV": 3.68, "filling": 0.0, "share_on_the_guest": 0.73, "share_within_3.2_A": 0.92}, {"eV": 4.05, "filling": 0.0, "share_on_the_guest": 0.71, "share_within_3.2_A": 0.89}], "segregation_energy_eV": -0.14}}, {"form": "in place of Hf, 3.6 Å from the plane", "such_places_per_nm2": 5.22, "r²SCAN": {"site_without_the_guest": {"neighbours": "7 O at a mean 2.15 Å", "Voronoi_volume_A3": 9.2}, "guest_to_neighbours_A": {"O": [1.88, 1.9, 2.02, 2.05, 2.19, 2.25]}, "guest_Voronoi_volume_A3": 8.3, "largest_move_of_the_host_A": 0.13, "guest_Bader_charge_e": 2.36, "levels": [{"eV": 3.27, "filling": 0.0, "share_on_the_guest": 0.78, "share_within_3.2_A": 0.94}, {"eV": 3.46, "filling": 0.0, "share_on_the_guest": 0.75, "share_within_3.2_A": 0.93}, {"eV": 3.93, "filling": 0.0, "share_on_the_guest": 0.71, "share_within_3.2_A": 0.89}, {"eV": 4.73, "filling": 0.0, "share_on_the_guest": 0.42, "share_within_3.2_A": 0.55}], "segregation_energy_eV": -0.05}}, {"form": "in place of Hf, 1.8 Å from the plane", "such_places_per_nm2": 5.22, "r²SCAN": {"site_without_the_guest": {"neighbours": "7 O at a mean 2.14 Å", "Voronoi_volume_A3": 9.3}, "guest_to_neighbours_A": {"O": [1.96, 1.99, 2.0, 2.02, 2.06, 2.18, 2.34]}, "guest_Voronoi_volume_A3": 8.4, "largest_move_of_the_host_A": 0.14, "guest_Bader_charge_e": 2.37, "levels": [{"eV": -0.01, "filling": 1.0, "share_on_the_guest": 0.0, "share_within_3.2_A": 0.24}, {"eV": 3.51, "filling": 0.0, "share_on_the_guest": 0.75, "share_within_3.2_A": 0.92}, {"eV": 3.58, "filling": 0.0, "share_on_the_guest": 0.75, "share_within_3.2_A": 0.92}, {"eV": 3.95, "filling": 0.0, "share_on_the_guest": 0.74, "share_within_3.2_A": 0.91}], "segregation_energy_eV": 0.09}}], "lowest_form": {"segregation_energy_eV": {"r²SCAN": -0.36, "HSE06": -0.38, "DD-PBE0": -0.38, "PBEsol": -0.36}, "agreement": "The methods agree on the sign. In r²SCAN, HSE06, DD-PBE0 and PBEsol the boundary binds the guest. They span 0.02 eV, or 5% of the largest."}, "cohesion": {"method": "The cell is parted at a weak cut, though not the weakest, by 13 Å of vacuum, with a dipole correction, and relaxed. The change in the work of separation is the guest's energy on the faces less that in its lowest form at the boundary (Rice and Wang's measure), so a positive one strengthens it and a negative one embrittles it. This is ideal brittle parting, with no plasticity, and it matters only as far as the guest gathers there. r²SCAN relaxed 4 of the potential's forms on the faces.", "lab_check": "Too few measurements could be compared to pass or fail our changes to cohesion in oxides. r²SCAN had the wrong sign for the only guest with a value, which loose tests find to strengthen Al₂O₃'s boundaries.", "with_the_guest_in_its_lowest_form_on_or_just_under_either_face": {"form": "in place of Hf, 0.6 Å beneath the outermost plane of a face that ends in Hf and O, though open to the vacuum", "r²SCAN": {"site_without_the_guest": {"neighbours": "5 O at a mean 2.04 Å"}, "guest_to_neighbours_A": {"O": [1.79, 1.91, 1.95, 2.0, 2.01]}, "largest_move_of_the_host_A": 0.18, "guest_Bader_charge_e": 2.28, "levels": [{"eV": 0.42, "filling": 1.0, "share_on_the_guest": 0.0, "share_within_3.2_A": 0.0}, {"eV": 3.51, "filling": 0.0, "share_on_the_guest": 0.76, "share_within_3.2_A": 0.94}, {"eV": 3.69, "filling": 0.0, "share_on_the_guest": 0.72, "share_within_3.2_A": 0.92}, {"eV": 4.16, "filling": 0.0, "share_on_the_guest": 0.64, "share_within_3.2_A": 0.85}], "segregation_energy_eV": -0.83}, "HSE06": {"levels": [{"eV": 0.39, "filling": 1.0, "share_on_the_guest": 0.0, "share_within_3.2_A": 0.0}, {"eV": 4.74, "filling": 0.0, "share_on_the_guest": 0.73, "share_within_3.2_A": 0.93}, {"eV": 4.93, "filling": 0.0, "share_on_the_guest": 0.7, "share_within_3.2_A": 0.9}, {"eV": 5.34, "filling": 0.0, "share_on_the_guest": 0.56, "share_within_3.2_A": 0.76}]}, "change_in_work_of_separation_eV_per_guest": {"r²SCAN": -0.47, "HSE06": -0.48, "DD-PBE0": -0.48, "PBEsol": -0.44}, "at_this_coverage": {"r²SCAN": {"J_m2": -0.07, "percent_of_the_clean_work": -2.2}}, "agreement": "The methods agree on the sign. In r²SCAN, HSE06, DD-PBE0 and PBEsol it lowers the work of this parting, which may not be the easiest. They span 0.04 eV, or 8% of the largest."}, "with_the_guest_left_where_that_cut_finds_it": {"form": "in place of Hf, 1.0 Å beneath the outermost plane of a face that ends in O, though open to the vacuum", "r²SCAN": {"site_without_the_guest": {"neighbours": "5 O at a mean 2.06 Å"}, "guest_to_neighbours_A": {"O": [1.78, 1.93, 1.98, 2.0, 2.07]}, "largest_move_of_the_host_A": 0.3, "guest_Bader_charge_e": 2.26, "levels": [{"eV": 0.25, "filling": 1.0, "share_on_the_guest": 0.0, "share_within_3.2_A": 0.13}, {"eV": 0.41, "filling": 1.0, "share_on_the_guest": 0.01, "share_within_3.2_A": 0.28}, {"eV": 3.67, "filling": 0.0, "share_on_the_guest": 0.79, "share_within_3.2_A": 0.95}, {"eV": 4.35, "filling": 0.0, "share_on_the_guest": 0.61, "share_within_3.2_A": 0.82}], "segregation_energy_eV": -0.69}, "HSE06": {"levels": [{"eV": 0.23, "filling": 1.0, "share_on_the_guest": 0.0, "share_within_3.2_A": 0.13}, {"eV": 0.38, "filling": 1.0, "share_on_the_guest": 0.01, "share_within_3.2_A": 0.26}, {"eV": 4.98, "filling": 0.0, "share_on_the_guest": 0.77, "share_within_3.2_A": 0.94}, {"eV": 5.35, "filling": 0.0, "share_on_the_guest": 0.0, "share_within_3.2_A": 0.0}]}, "change_in_work_of_separation_eV_per_guest": {"r²SCAN": -0.33, "HSE06": -0.34, "DD-PBE0": -0.34, "PBEsol": -0.3}, "at_this_coverage": {"r²SCAN": {"J_m2": -0.05, "percent_of_the_clean_work": -1.5}}, "agreement": "The methods agree on the sign. In r²SCAN, HSE06, DD-PBE0 and PBEsol it lowers the work of this parting, which isn't the easiest. They span 0.04 eV, or 12% of the largest."}}, "structure": {"about": "The lowest form at the boundary, relaxed in r²SCAN, in Å, from the guest outwards. The boundary is normal to z.", "cell": [[9.748, 7.231, 0.0], [-6.136, 7.231, 0.0], [0.0, 0.0, 32.705]], "atoms": "Ti 0.00 0.00 0.00; O 1.01 -1.53 -0.25; O -0.37 -0.17 1.87; O -1.07 0.44 -1.58; O 0.63 1.84 0.43; O -1.59 -1.33 0.07; O 1.53 0.50 -1.65; O -2.04 2.30 0.10; O 2.23 0.28 2.29; Hf -2.04 -1.45 2.11; Hf 0.10 0.24 -3.32; Hf -2.60 -1.27 -1.72; Hf 2.67 -1.24 -1.73; Hf 0.47 -3.55 0.15; Hf -0.34 3.60 0.15; O 1.08 -1.52 -3.15; O -0.66 -3.19 1.81; Hf 0.58 0.07 3.68; Hf 2.28 2.31 1.91; O -3.09 0.29 2.20; Hf -2.51 2.18 -1.93; O 3.64 -1.30 0.10; O 0.64 2.07 3.29; O 3.27 2.25 0.10; O -1.59 -1.06 -3.54; Hf 2.78 2.16 -1.95; O 1.96 -3.10 1.78; O -0.94 3.54 -1.79; O -0.12 -3.66 -1.79; O -3.76 0.49 -1.62; Hf 3.25 -1.46 2.15; Hf -3.02 2.36 1.91; O -0.88 -1.61 3.90; O 1.34 1.98 -3.71; O -1.33 1.97 -3.72; O -4.21 -1.62 -0.25; O 4.19 0.44 -1.66; O 2.49 -3.35 -1.90; O 1.14 4.07 1.77; O 1.79 -1.68 3.90; O 1.66 3.87 -1.93; O -1.49 4.05 1.81; O -2.78 -3.35 -1.95; O -3.32 -3.12 1.80; Hf 0.54 -3.39 3.53; O -2.02 2.58 3.75; O -4.63 1.99 0.45; Hf 0.96 -3.53 -3.51; Hf 0.12 3.69 -3.52; O -1.16 -4.97 0.10; Hf -0.30 3.84 3.53; O 3.70 -1.09 -3.55; O 4.87 -0.14 1.97; Hf -5.26 0.06 0.01; Hf 5.33 0.04 0.01; O 0.01 -0.13 -5.34; O -0.69 0.49 5.34; O -4.21 -1.52 -3.14; O -3.51 -1.65 3.89; O 0.22 5.58 -0.27; O 3.27 2.58 3.75; Hf -1.67 -5.07 -1.94; Hf -2.17 -4.89 1.91; O 1.95 0.54 5.38; O -3.96 1.98 -3.69; O 3.97 1.98 -3.74; O 3.80 4.05 1.82; O 4.35 3.55 -1.79; Hf -1.68 -1.39 -5.57; Hf -4.82 -3.56 0.16; Hf -4.71 0.08 3.71; O -0.30 -3.12 -5.16; O -4.63 2.09 3.30; O -5.73 -0.13 1.97; O -1.17 -4.67 3.75; Hf -2.13 -1.22 5.59; O 4.43 -1.65 3.94; Hf -5.20 0.22 -3.36; O 5.97 1.98 0.44; Hf 5.39 0.22 -3.36; O -3.34 0.55 5.39; O -2.64 0.38 -5.83; O 2.66 0.38 -5.84; Hf -2.58 2.39 -5.41; O -0.49 -5.25 -3.74; Hf 1.83 5.95 -1.72; O 2.35 -3.07 -5.19; Hf 2.71 2.40 -5.42; Hf -2.08 2.22 5.77; O 0.24 5.70 -3.15; O -0.37 3.46 5.53; O 2.84 5.90 0.08; Hf 3.16 -1.22 5.60; Hf 2.40 5.76 2.14; Hf -4.33 -3.53 -3.51; O -6.40 0.44 -1.65; O -1.14 4.10 -5.16; O 0.46 -3.75 5.54; O -2.94 -3.07 -5.19; Hf 3.60 -1.40 -5.58; Hf -4.75 -3.38 3.54; O 1.51 4.16 -5.20; O 0.96 5.56 3.87; Hf 5.88 0.08 3.71; Hf 3.21 2.22 5.76; O 6.82 0.48 -1.62; O 4.60 0.50 5.35; O 1.00 2.15 -6.67; O 5.96 2.08 3.31; Hf 0.51 0.32 7.11; O -3.12 -5.26 -3.70; O 1.44 -1.47 6.85; O -2.18 -3.23 6.03; Hf 0.96 0.14 -7.12; Hf -1.74 -4.84 -5.41; O -6.17 -1.64 3.94; O 5.29 -0.13 -5.36; O 3.12 -3.23 6.05; O -5.30 -0.12 -5.36; O -1.21 -0.91 7.39; O -0.47 -1.58 -7.36; O 2.28 4.00 6.05; Hf 0.91 -3.30 -6.93; Hf -1.24 -5.01 5.77; O 7.48 0.28 2.20; O 4.16 4.11 -5.17; O 2.18 -1.63 -7.33; O -6.89 -1.09 -3.55; O -1.65 2.69 -7.20; O -0.86 2.04 7.56; Hf 0.07 3.93 -6.93; O 1.78 1.99 7.51; O -3.86 -1.47 6.84; O -5.99 0.50 5.35; O -3.12 -1.62 -7.32; O 4.91 3.47 5.54; O -4.29 2.15 -6.66; Hf 1.41 -3.47 7.32; Hf 0.57 3.76 7.31; Hf -4.33 0.14 -7.13; O 4.08 -0.91 7.40; O 3.64 2.70 -7.21; Hf 2.77 5.83 -5.58; O -3.51 1.99 7.52; Hf 2.32 6.01 5.60; O -0.81 -4.54 -7.20; Hf -4.78 0.32 7.12; O -0.31 0.57 -8.78; Hf -4.38 -3.30 -6.93; O 4.82 -1.58 -7.37; O 0.59 5.76 6.84; Hf -3.89 -3.47 7.31; O 4.43 2.04 7.56; O 7.25 0.54 5.38; O -3.46 -5.08 -6.66; O 0.48 -0.09 9.13; O 2.34 0.62 -8.82; O -0.02 -5.19 7.56; O -1.80 -6.85 -5.83; Hf 5.81 0.32 7.12; Hf -1.74 -1.14 -9.02; O -2.95 0.62 -8.82; O 1.34 5.61 -7.33; O 0.14 -3.04 8.97; Hf 6.26 0.14 -7.13; O -5.76 -1.58 -7.37; O -2.67 -5.24 7.51; Hf -1.24 -1.32 9.40; O 0.04 3.53 -8.95; Hf -1.68 2.29 -9.22; O 0.88 -3.70 -8.94; Hf 3.56 -1.14 -9.02; Hf -2.14 2.47 9.21; O -2.51 -2.99 9.01; O -6.51 -0.91 7.39; O 2.78 -2.99 9.01; O -0.71 4.19 8.97; O -2.17 0.47 9.68; Hf 3.16 2.47 9.21; O 4.99 0.57 -8.78; O 1.94 4.24 9.01; O -1.77 -3.15 -9.49; Hf 3.61 2.29 -9.22; O 3.13 0.47 9.68; O -4.81 -0.09 9.13; Hf 4.05 -1.32 9.41; O -5.60 0.58 -8.78; Hf -1.30 -4.76 9.21; Hf -0.84 -4.94 -9.22; O 1.86 -1.39 -10.30; O 3.52 -3.15 -9.49; Hf 0.91 0.39 -10.57; O -4.41 -3.70 -8.95; O 2.68 4.08 -9.49; O -5.16 -3.04 8.97; O 5.78 -0.09 9.13; O 1.46 2.23 10.49; O -0.78 -0.87 -10.80; O -3.44 -1.39 -10.30; Hf 1.40 0.22 10.92; O -0.47 2.11 -10.99; Hf 2.72 6.09 -9.02; O -2.11 -6.61 -8.82; O -0.04 -1.50 11.17; Hf 1.35 -3.22 10.76; O 2.17 2.07 -10.95; O -1.18 2.75 10.99; O -3.84 2.23 10.50; Hf 1.81 -3.40 -10.74; Hf 0.97 3.83 -10.74; Hf -4.38 0.39 -10.57; Hf 0.51 4.01 10.76; Hf -6.54 -1.32 9.41; O 2.61 -1.55 11.14; O -2.69 -1.55 11.14; O -3.12 2.07 -10.95; Hf -3.89 0.22 10.93; O 4.51 -0.87 -10.80; Hf -3.49 -3.40 -10.74; O -0.34 -4.48 10.99; O -1.33 -6.76 9.68; O 1.02 5.84 -10.31; Hf -3.94 -3.22 10.76; O -3.00 -5.00 10.49; O 4.11 2.75 10.99; O 0.37 -5.12 -10.99; O 4.82 2.12 -10.99; Hf 6.21 0.39 -10.57; O -2.28 -5.16 -10.95; O -6.08 -0.87 -10.80; O 5.26 -1.50 11.18; O -5.33 -1.50 11.18; O 0.15 0.63 12.60; O 0.84 0.06 -12.59; O 1.77 5.68 11.14; O 0.55 -2.98 -12.41; Hf 6.70 0.22 10.93; Hf -0.86 -1.23 -12.80; O -2.52 0.65 12.64; Hf -1.30 -1.08 12.83; O 2.78 0.65 12.64; O -2.11 -2.97 -12.45; Hf -1.74 2.53 -12.64; O -0.29 4.25 -12.41; O -1.84 0.52 -13.02; O 3.18 -2.97 -12.45; Hf -1.27 2.39 12.99; O 0.43 3.68 12.78; O 1.27 -3.55 12.79; O -4.46 0.06 -12.60; O 2.34 4.27 -12.45; Hf 3.55 2.53 -12.64; Hf 3.99 -1.08 12.83; O 3.45 0.52 -13.03; Hf -0.90 -4.70 -12.64; Hf 4.43 -1.23 -12.80; O -4.74 -2.98 -12.41; O -5.15 0.63 12.60; O -1.41 -3.09 13.21; O 5.44 0.63 12.60; Hf 4.02 2.39 12.99; O -4.03 -3.55 12.78; Hf -0.43 -4.84 12.99; O 6.13 0.06 -12.60; O -2.25 4.14 13.21; O 3.04 4.14 13.21; Hf -6.16 -1.23 -12.80; O -1.68 -6.58 12.64; Hf -6.60 -1.08 12.83; Hf 1.32 0.45 14.40; O 1.97 2.33 -14.16; Hf 1.85 0.26 -14.43; O 0.34 -1.44 -14.52; O -0.27 -0.90 14.57; O 2.41 -1.28 14.36; O -0.71 2.72 -14.38; Hf 1.73 -3.17 -14.21; O -2.89 -1.28 14.36; O -3.33 2.33 -14.16; O -2.29 -1.50 -14.54; Hf 0.89 4.06 -14.21; Hf -3.45 0.26 -14.43; O -7.14 0.52 -13.02; O -0.07 2.18 14.70; O 3.00 -1.50 -14.54; Hf -3.97 0.45 14.40; Hf -3.56 -3.17 -14.21; O 0.13 -4.51 -14.38; O 2.59 2.12 14.73; O -2.70 2.12 14.73; Hf 2.28 -3.35 14.62; O -2.48 -4.90 -14.16; Hf 1.44 3.88 14.62; Hf -3.01 -3.35 14.62; O 4.58 2.72 -14.38; O -4.95 -1.44 -14.52; O 5.02 -0.90 14.57; O 0.78 -5.05 14.70; O -5.57 -0.90 14.57; O 1.57 5.96 14.36; O 5.64 -1.44 -14.52; O -1.86 -5.12 14.73; O 5.23 2.18 14.70; O 2.16 5.73 -14.54; Hf 6.62 0.45 14.40; O -1.84 0.63 -15.90; Hf 7.14 0.26 -14.43; Hf -0.80 -1.06 -16.18; O 0.84 0.35 -16.25; O 3.45 0.63 -15.90; O -1.41 -2.99 16.09; Hf -1.21 2.55 -16.34; O 1.28 -3.28 -16.27; O 0.44 3.95 -16.27; O 3.88 -2.99 16.09; Hf 4.50 -1.06 -16.18; O -4.45 0.35 -16.25; O 3.04 4.24 16.09; Hf -0.37 -4.68 -16.34; Hf 4.09 2.55 -16.34; O -4.02 -3.28 -16.27; O -1.00 -6.61 -15.90; Hf -6.09 -1.06 -16.18; O 6.14 0.35 -16.25"}, "run_times": ["relaxations with the learned potential PET-MAD, which propose the guest's sites, 3 runs (240 to 324 atoms): 382 to 1,251 s each on 16 vCPUs (AMD EPYC).", "r²SCAN relaxation, 6 runs (240 to 324 atoms): 183 to 827 s each on 16 vCPUs (AMD EPYC).", "r²SCAN single point, with a search for lower electronic states, in the DFT code, 2 runs (240 to 324 atoms): 31 to 46 s each on one H200.", "r²SCAN single point, with a search for lower electronic states, in the DFT code (240 atoms): 687 s on 16 vCPUs (AMD EPYC).", "r²SCAN band edges of the perfect crystal (12 atoms): 5 s on 16 vCPUs (AMD EPYC).", "HSE06 stresses of the perfect crystal, for its lattice, in the DFT code (12 atoms): 42 s on 16 vCPUs (AMD EPYC).", "HSE06 single point, with a search for lower electronic states, in the DFT code, 5 runs (240 to 324 atoms): 89 to 240 s each on one H100.", "HSE06 single point, with a search for lower electronic states, in the DFT code, 2 runs (240 to 324 atoms): 90 to 140 s each on one H200.", "HSE06 band edges of the perfect crystal (12 atoms): 14 s on 16 vCPUs (AMD EPYC).", "r²SCAN electronic permittivity of the perfect crystal (12 atoms): 29 s on 16 vCPUs (AMD EPYC).", "DD-PBE0 stresses of the perfect crystal, for its lattice, in the DFT code (12 atoms): 34 s on 16 vCPUs (AMD EPYC).", "DD-PBE0 single point, with a search for lower electronic states, in the DFT code, 4 runs (240 to 324 atoms): 93 to 319 s each on one H100.", "DD-PBE0 single point, with a search for lower electronic states, in the DFT code, 3 runs (240 to 324 atoms): 104 to 276 s each on one H200.", "DD-PBE0 band edges of the perfect crystal (12 atoms): 16 s on 16 vCPUs (AMD EPYC).", "PBEsol stresses of the perfect crystal, for its lattice, in the DFT code (12 atoms): 10 s on 16 vCPUs (AMD EPYC).", "PBEsol single point, with a search for lower electronic states, in the DFT code (240 atoms): 510 s on 16 vCPUs (AMD EPYC).", "PBEsol single point, with a search for lower electronic states, in the DFT code, 3 runs (240 to 324 atoms): 18 to 34 s each on one H200.", "PBEsol band edges of the perfect crystal (12 atoms): 4 s on 16 vCPUs (AMD EPYC).", "r²SCAN relaxation, 17 runs (324 atoms): 20 to 39 s each on one H100.", "r²SCAN single point, with a search for lower electronic states, in the DFT code, 7 runs (324 atoms): 46 to 73 s each on one H100.", "PBEsol single point, with a search for lower electronic states, in the DFT code, 3 runs (324 atoms): 29 to 46 s each on one H100.", "r²SCAN relaxation (324 atoms): 34 s on one H200."]}